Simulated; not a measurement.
{"formula": "Sr3BCNCl2", "space_group": "Pnma", "property": "effective masses", "method": {"name": "r²SCAN without spin–orbit coupling or phonons, as the bare bands' conductivity masses, averaged over each edge's carriers at 300 K", "program": "The DFT code and BoltzTraP2 26.3.1", "known_error": "We have no test on bands as narrow as its holes', whose masses depend strongly on the functional, and whose real carriers often hop as small polarons, while in our tests the electrons' masses of 12 semiconductors were 8% off HSE06's."}, "notes": ["A carrier's mass is the harmonic mean over directions.", "The distance to the next band is the least at one k-point, among the states within 0.1 eV of the edge.", "The remaining notes are on the crystal's structure and ground state.", "The gap in r²SCAN is typically 20 to 30% too narrow, by our tests."], "values": {"electron_mass_mₑ": 0.63, "electron_masses_by_direction_mₑ": {"along b": 0.44, "along a": 0.74, "along c": 0.87}, "electron_density_of_states_mass_mₑ": 0.71, "effective_density_of_conduction_states_at_300_K_per_cm3": 1.5e+19, "conduction_bottom_at": "Γ", "distance_to_the_next_conduction_band_eV": 0.04, "hole_mass_mₑ": 4.2, "hole_masses_by_direction_mₑ": {"along b": 1.7, "along c": 12, "along a": 21}, "hole_density_of_states_mass_mₑ": 5.3, "effective_density_of_valence_states_at_300_K_per_cm3": 3.1e+20, "valence_top_at": "Γ", "distance_to_the_next_valence_band_eV": 0.0}, "structure": {"cell": {"a": 14.617, "b": 4.073, "c": 11.674}, "sites": [["Sr", "4c", 0.1111, 0.25, 0.1325], ["Sr", "4c", 0.3241, 0.25, 0.3016], ["Sr", "4c", 0.3573, 0.25, 0.9381], ["B", "4c", 0.2557, 0.25, 0.6089], ["C", "4c", 0.2849, 0.25, 0.7265], ["N", "4c", 0.2426, 0.25, 0.4935], ["Cl", "4c", -0.0028, 0.25, 0.3603], ["Cl", "4c", 0.0435, 0.25, 0.8915]], "relaxed_in": "r²SCAN", "starting_structure": "a calculated one from the Materials Project"}, "ground_state": {"method": "r²SCAN", "program": "dft", "energy_above_hull_meV_per_atom": 0, "magnetic_order": "none"}, "run_times": {"this_property": ["r²SCAN single point with band energies, 6 runs (32 atoms, 12 k-points): from 27 s (bands at 88 k-points) to 2.0 min (bands at 320 k-points) on 16 vCPUs (AMD EPYC), summing to 6.6 min.", "BoltzTraP2, band interpolation and Boltzmann transport (32 atoms, 12 bands, 466 irreducible k-points): 9 s on 4 vCPUs (AMD EPYC).", "Together these used 1.8 vCPU-hours."]}}